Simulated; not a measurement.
{"formula": "Pd2Ag5Au5", "space_group": "C2/m", "property": "electric field gradients and quadrupole couplings", "method": {"name": "r²SCAN", "program": "our DFT code", "known_error": "These runs use's own PAW data, which differ from the ground state's."}, "notes": ["The gradients are for atoms at rest. Vzz is the tensor's principal value of largest size. A coupling is the size of eQVzz/h, for the isotope's tabulated quadrupole moment Q (Stone, IAEA, INDC(NDS)-0833, 2021). A site's number counts its element's sites in the structure's order.", "Spin–orbit coupling is left out, which can move the gradients at and beside Au. In our tests it moved some heavy elements' by next to nothing, and Bi's in Bi₂Se₃ by over half."], "caution": "Some of these results are doubtful; see the notes after them.", "structure": {"cell": {"a": 12.246, "b": 4.1, "c": 9.056, "beta": 116.75}, "sites": [["Pd", "4i", 0.1671, 0, 0.4993], ["Ag", "2a", 0, 0, 0], ["Ag", "4i", 0.0821, 0, 0.7462], ["Ag", "4i", 0.2512, 0, 0.2553], ["Au", "2d", 0, 0.5, 0.5], ["Au", "4i", 0.3335, 0, 0.9998], ["Au", "4i", 0.4132, 0, 0.7432]], "relaxed_in": "r²SCAN", "starting_structure": "a calculated one from the Alexandria database"}, "values": {"sites": {"Pd": {"Vzz_1e21_V_per_m2": 1.58, "asymmetry": 0.28, "isotope": "105Pd", "quadrupole_coupling_size_MHz": 25.3, "highest_NQR_line_MHz": 7.47}, "Ag1": {"Vzz_1e21_V_per_m2": -2.23, "asymmetry": 0.22}, "Ag2": {"Vzz_1e21_V_per_m2": -1.23, "asymmetry": 0.29}, "Ag3": {"Vzz_1e21_V_per_m2": 1.23, "asymmetry": 0.76}, "Au1": {"Vzz_1e21_V_per_m2": 7.39, "asymmetry": 0.71, "Vzz_axis": "at 33° to its shortest bond (to Ag)", "isotope": "197Au", "quadrupole_coupling_size_MHz": 97.7, "highest_NQR_line_MHz": 52.8}, "Au2": {"Vzz_1e21_V_per_m2": -2.75, "asymmetry": 0.06, "Vzz_axis": "along a", "isotope": "197Au", "quadrupole_coupling_size_MHz": 36.4, "highest_NQR_line_MHz": 18.2}, "Au3": {"Vzz_1e21_V_per_m2": -3.17, "asymmetry": 0.57, "Vzz_axis": "at 43° to its shortest bond (to Pd)", "isotope": "197Au", "quadrupole_coupling_size_MHz": 42.0, "highest_NQR_line_MHz": 22.1}}}, "ground_state": {"method": "r²SCAN", "program": "our DFT code", "energy_above_hull_meV_per_atom": 4, "magnetic_order": "none"}, "notes_on_the_results": {"notes": ["At Au1, a coarser mesh of k-points changes the gradient by 12%.", "At Au2, a coarser mesh of k-points changes the gradient by 14%.", "At Au3, a coarser mesh of k-points changes the gradient by 9%.", "By Löwdin's projections in our DFT code, Au1's d orbitals hold 9.78 electrons, and dxy + dx²−y² − (dxz + dyz)/2 − dz² is 0.00, with z along the axis of Vzz; Au2's d orbitals hold 9.80 electrons, and dxy + dx²−y² − (dxz + dyz)/2 − dz² is +0.01, with z along the axis of Vzz; Au3's d orbitals hold 9.78 electrons, and dxy + dx²−y² − (dxz + dyz)/2 − dz² is +0.01, with z along the axis of Vzz. These counts move charge from anions to cations, so they compare only between sites with like neighbours, and to about 0.03 electron. A positive imbalance makes Vzz more positive, but uneven p orbitals, which aren't counted, often outweigh it.", "The gradient at Pd is what is left of large parts that cancel. In our repeats of gradients over 0.3 × 10²¹ V/m² that passed our other checks, our DFT code's and VASP's sizes differed by over a quarter at 3 of 36 sites of Pd.", "The gradient at Au1, Au2 and Au3 is less sure than the known error says. Those of linear gold(I) were 11 to 38% too small, and those of square-planar gold(III) up to 1.9 mm/s off, most of all where the measured one is near zero.", "At Pd, Ag1, Ag2 and Ag3, a coarser mesh of k-points may change the gradient by up to a quarter, or by 0.04 × 10²¹ V/m² where it is small."]}, "run_times": {"this_property": ["Our DFT code, r²SCAN single point with electric field gradients (12 atoms, 972 k-points): 2.4 min on 16 vCPUs (Intel Xeon).", "Our DFT code, r²SCAN single point with electric field gradients on a coarser k-mesh as a check (12 atoms, 480 k-points): 2.1 min on 4 vCPUs (Intel Xeon).", "Our DFT code, r²SCAN single point (12 atoms, 480 k-points): 29 s on 16 vCPUs (Intel Xeon).", "Together these used 54 vCPU-minutes."]}}